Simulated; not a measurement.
{"formula": "SrCrO(AsO4)", "space_group": "C2/c", "property": "band gap", "method": {"name": "HSE06, without phonons or spin–orbit coupling", "program": "dft", "known_error": "In our tests on 44 magnetic insulators of 3d metals, HSE06 missed the measured gap, mostly an edge of absorption, by 0.7 eV on average, and was usually too wide."}, "notes": ["Whether the gap is direct is judged in the zone of the magnetic cell, which is twice as large as the crystal's primitive cell and folds its bands.", "Excitations within a partly filled d shell can absorb light far below this gap.", "The remaining notes are on the crystal's structure and ground state.", "r²SCAN+U can choose the wrong magnetic order, or give one to a crystal that really has none."], "values": {"band_gap_eV": 3.25, "gap_type": "indirect", "least_direct_gap_eV": 3.41, "sizes_of_the_largest_moments_within_atomic_spheres_μB": {"Cr": 2.32}}, "structure": {"cell": {"a": 6.819, "b": 9.055, "c": 7.138, "beta": 113.54}, "sites": [["Sr", "4e", 0, 0.3276, 0.25], ["Cr", "4a", 0, 0, 0], ["As", "4e", 0, 0.6875, 0.25], ["O", "4e", 0, 0.0666, 0.25], ["O", "8f", 0.1022, 0.2078, 0.6134], ["O", "8f", 0.1838, 0.425, 0.9219]], "relaxed_in": "r²SCAN+U (U = 1 eV on Cr)", "starting_structure": "a calculated one from the Alexandria database"}, "ground_state": {"method": "r²SCAN+U", "program": "dft", "energy_above_hull_meV_per_atom": 63, "band_gap_eV": 1.8, "magnetic_order": "antiferromagnetic"}, "run_times": {"this_property": ["HSE06 single point with band energies (32 atoms, 3×3×3 k-mesh, bands at 8 k-points, spin-polarised): 68 s on 16 vCPUs (AMD EPYC)."]}}